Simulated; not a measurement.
{"formula": "BaSrGa2Ge2", "space_group": "P-3m1", "property": "relaxed structure and formation energy", "method": {"name": "r²SCAN", "program": "dft", "known_error": "On alloys and other crystals with few anions or none in our tests, it missed measured formation enthalpies by 0.05 eV per atom and volumes by 1.5% on average. Its competing phases and elements may have used any of our builds. Put on one zero, their energies agreed within 0.13 meV per atom in nine of ten, but about one magnetic run in fifty ended in another state."}, "notes": ["A learned potential took the relaxation's first steps, and DFT finished it. No distortion of lower symmetry was looked for, except any that an order of spins or orbitals brings, so the crystal may be unstable against one.", "The hull is built from a list of measured and predicted phases of these elements, in the same method. Most of those were relaxed by a learned potential and then loosely by DFT, which in a few left the potential's cell as it was.", "The states at the Fermi level are averaged over about 0.1 eV."], "values": {"formation_energy_eV_per_atom": -0.637, "energy_above_hull_meV_per_atom": 6, "cohesive_energy_eV_per_atom": 3.52, "band_gap_eV": 0.0, "states_at_fermi_level_per_eV_per_atom": 0.38, "unenhanced_sommerfeld_coefficient_mJ_per_K2_per_mol_of_atoms": 0.89, "density_g_per_cm3": 5.35, "volume_Å3_per_atom": 26.37, "magnetic_order": "none", "dimensions_of_bonding": 3, "is_polar": false, "nearest_neighbours_Å": {"Ga–Ge": 2.51, "Sr–Ge": 3.29, "Ba–Ga": 3.41}, "neighbours": {"Ba": "6 Ga at 3.41 Å, 6 Ge at 3.75 Å and 6 Ba at 4.27 Å", "Sr": "6 Ge at 3.29 Å and 6 Ga at 3.62 Å", "Ga": "3 Ge at 2.51 Å, 3 Ba at 3.41 Å and 3 Sr at 3.62 Å", "Ge": "3 Ga at 2.51 Å, 3 Sr at 3.29 Å and 3 Ba at 3.75 Å"}, "lowest_mixture_of_other_formulas": [{"formula": "Sr2Ga3Ge", "space_group": "Fmmm", "share_of_atoms": 0.5, "formation_energy_eV_per_atom": -0.647, "structure_is_from": "OQMD"}, {"formula": "BaGe2", "space_group": "Pnma", "share_of_atoms": 0.25, "formation_energy_eV_per_atom": -0.631, "structure_is_from": "the Materials Project"}, {"formula": "BaGaGe", "space_group": "P6_3/mmc", "share_of_atoms": 0.25, "formation_energy_eV_per_atom": -0.647, "structure_is_from": "the Materials Project"}], "energy_above_that_mixture_meV_per_atom": 6}, "structure": {"cell": {"a": 4.272, "c": 10.008}, "sites": [["Ba", "1a", 0, 0, 0], ["Sr", "1b", 0, 0, 0.5], ["Ga", "2d", "1/3", "2/3", 0.2348], ["Ge", "2d", "1/3", "2/3", 0.7173]], "relaxed_in": "r²SCAN", "before_relaxation": {"source": "a calculated one from the Alexandria database", "space_group": "P-3m1", "cell": {"a": 4.34, "c": 9.957}, "sites": [["Ba", "1a", 0, 0, 0], ["Sr", "1b", 0, 0, 0.5], ["Ga", "2d", "1/3", "2/3", 0.2352], ["Ge", "2d", "1/3", "2/3", 0.7177]]}}, "notes_on_the_results": {"notes": ["The formation energy is relative to bcc Ba, fcc Sr (ferromagnetic in r²SCAN, unlike the real metal; the moments lower that metal by about 8 meV per Sr atom), α-Ga and diamond Ge.", "Another structure of this formula, one from OQMD in space group P6_3/mmc, lies 5 meV per atom below the crystal. That structure has a formation energy of −0.642 eV per atom and 26.4 Å³ per atom, and is listed with 12 atoms in its primitive cell. On its own mesh of k-points, that structure's gap is zero in r²SCAN.", "No moments survive from a start with parallel spins."]}, "run_times": {"relaxation_and_ground_state": ["The learned potential PET-MAD, first guess at the structure, which DFT may not use (6 atoms): 8 s on 4 vCPUs (AMD EPYC).", "r²SCAN single point, 4 runs (6 atoms): from 4 s (243 k-points, light settings) to 13 s (576 k-points) on 4 vCPUs (Intel Xeon), summing to 36 s.", "r²SCAN relaxation (6 atoms, 243 k-points, 7 steps): 25 s on 4 vCPUs (Intel Xeon).", "r²SCAN relaxation (6 atoms, 576 k-points, 5 steps): 14 s on 16 vCPUs (Intel Xeon).", "r²SCAN single point with band energies (6 atoms, 324 k-points, bands at 191 k-points): 12 s on 4 vCPUs (Intel Xeon).", "Together these used 9.1 vCPU-minutes."]}}